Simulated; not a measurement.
{"formula": "FeZn15", "space_group": "P-6m2", "property": "orbital make-up of the electronic states", "method": {"name": "r²SCAN, with Löwdin's projections of the states", "program": "our DFT code", "known_error": "In our tests on 61 crystals, our DFT code and VASP agreed within 0.05 eV on a centre and 1 point on a share nine times in ten, but another choice of orbitals often changes a share by 10 to 60% of itself, and typically moves a centre by 0.1 eV, or by 0.3 for an early metal's d and 0.7 for a metal's p."}, "notes": ["Our DFT code projects the states on free atoms' orbitals, made orthogonal by Löwdin's method, and our own script averages over energy, so counts and shares are approximate.", "A shell's centre is the mean energy of the middle 80% of its filled states, over all its element's atoms, and its marks are the means around their 10% and 90% points. Its count includes its share of the bonds, so a formally empty shell has one too.", "In our tests against measurement (in arXiv:1505.05245 and arXiv:2007.11150), r²SCAN put the d states of Zn and Cd 1.6 to 3.2 eV too high.", "Energies are from the Fermi level, and states are counted down to −12 eV, or −17 for Zn 3d. A shell may have gaps between its marks, so its centre is a mean and needn't be a level. Weight in a distant band can pull a mark far out, and the centre too.", "Densities of states are of both spins, and are converged to about 5%, except beside narrow peaks and in dips. Those at the Fermi level are averaged over about 0.1 eV, so beside a steep edge they take in its tail.", "The remaining notes are on the crystal's structure and ground state.", "r²SCAN puts the magnetic metals Cr, Fe and Co too low in energy beside many of their compounds, so one that has been made can seem unstable, most of all where that element is among its competing phases.", "r²SCAN can give a metal moments that are too large, or that the real one lacks, and can choose the wrong order."], "caution": "Some of these results are doubtful; see the notes after them.", "structure": {"cell": {"a": 5.451, "c": 8.604}, "sites": [["Fe", "1a", 0, 0, 0], ["Zn", "1b", 0, 0, 0.5], ["Zn", "2h", "1/3", "2/3", 0.2534], ["Zn", "3j", 0.4994, 0.5006, 0], ["Zn", "3k", 0.5014, 0.4986, 0.5], ["Zn", "6n", 0.8361, 0.1639, 0.2467]], "relaxed_in": "r²SCAN", "starting_structure": "a calculated one from the Alexandria database"}, "values": {"filled_shells": {"Fe 3d": {"electrons_per_atom": 7.0, "centre_eV": -2.53, "lower_mark_eV": -4.1, "upper_mark_eV": -0.5}, "Zn 3d": {"electrons_per_atom": 10.0, "centre_eV": -8.06, "lower_mark_eV": -8.8, "upper_mark_eV": -7.5}}, "states_at_the_fermi_level_per_eV_per_atom": 0.26, "mean_states_per_eV_per_atom_in_ranges_from_the_fermi_level": {"−1.5 to 0 eV": 0.29, "−0.3 to 0 eV": 0.3, "0 to 0.3 eV": 0.27, "0 to 1.5 eV": 0.29}, "shares_at_the_fermi_level_percent": {"Fe 3d": 31, "Zn 3d": 2, "the rest": 66}, "states_at_the_fermi_level_per_eV_per_atom_of_its_element": {"Fe 3d": 1.32, "Zn 3d": 0.007}}, "ground_state": {"method": "r²SCAN", "program": "our DFT code", "energy_above_hull_meV_per_atom": 20, "magnetic_order": "antiferromagnetic"}, "notes_on_the_results": {"notes": ["Within 1.5 eV of the Fermi level the density of states, per eV and atom and averaged over about 0.1 eV, is highest (0.36) at −0.40 eV. Within 1.5 eV of the Fermi level it is lowest (0.25) at +0.05 eV.", "The rest of the states lies in shells that aren't named, such as most elements' outer s, or in no orbital, as between the atoms. At the Fermi level it is so large that the named shells are a poor description. Most metals' empty p shells aren't projected on, so their neighbours' counts and shares take in part of that weight."]}, "run_times": {"this_property": ["Our DFT code, r²SCAN single point with density of states (32 atoms, 192 k-points, 784-point k-mesh for the density of states, spin-polarised): 3.4 min on 16 vCPUs (AMD EPYC)."]}}